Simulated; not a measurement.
{"formula": "CsHg5Cl11", "space_group": "C2/m", "property": "surface energy and band edges", "of": {"face": "(1 1 0)", "terminations": ["Cl (out of HgCl), with Hg at 1.25 Å beneath it as cut", "Cl, with Hg (out of HgCl) at 0.52 Å and Cl at 0.98 Å beneath it as cut"]}, "method": {"name": "r²SCAN+rVV10 on a slab, with HSE06 for the band edges that are marked so", "program": "dft", "known_error": "In our tests on ten faces, ionisation energies were on average 0.4 eV off in HSE06 and 0.8 in r²SCAN, and up to 1.1 and 1.7 too low (MgO), and seven faces' affinities 0.3 and 0.4 eV off on average, and up to 0.9 and 1.2; the surface energy is untested."}, "notes": ["Layers, chains or molecules can stay where the learned potential left them, with forces under the limit, so the outer atoms' moves are unsure.", "The cut isn't flat, but goes round some atoms.", "The slab's two sides differ, so its energy and stress are their means, and any pair of numbers is in the order of the terminations.", "The slab is bare and stoichiometric. A learned potential (PET-OMat) chose its cut and starting positions, from which r²SCAN+rVV10 relaxed it, with its middle held. A reconstruction may have been missed.", "The values leave out spin–orbit coupling.", "The remaining notes are on the crystal's structure and ground state.", "The gap of a halide in r²SCAN+rVV10 is typically 25 to 35% too narrow, by our tests."], "values": {"mean_surface_energy_J_per_m2": 0.24, "ionisation_energy_eV": [7.78, 7.58], "electron_affinity_eV": [4.73, 4.53], "ionisation_energy_hse06_eV": [8.3, 8.09], "electron_affinity_hse06_eV": [4.37, 4.17], "mean_tensile_surface_stress_averaged_over_directions_N_per_m": 0.0, "outer_atoms_move_out_from_slab_middle_A": [{"Cl": -0.08}, {"Cl": 0.09}]}, "structure": {"cell": {"a": 11.666, "b": 13.979, "c": 6.624, "beta": 119.34}, "sites": [["Cs", "2a", 0, 0, 0], ["Hg", "2b", 0, 0.5, 0], ["Hg", "8j", 0.186, 0.1706, 0.6863], ["Cl", "2c", 0, 0, 0.5], ["Cl", "4i", 0.3476, 0, 0.6072], ["Cl", "8j", 0.0768, 0.2247, 0.3022], ["Cl", "8j", 0.204, 0.3757, 0.9256]], "relaxed_in": "r²SCAN+rVV10", "starting_structure": "a measured one from the Crystallography Open Database", "slab": {"atoms": 51, "thickness_A": 24.7, "surface_cell": {"a": 6.62, "b": 9.1, "gamma": 71.7}}}, "ground_state": {"method": "r²SCAN+rVV10", "program": "dft", "energy_above_hull_meV_per_atom": 0, "magnetic_order": "none"}, "notes_on_the_results": {"notes": ["The cut breaks 1.7 Cs–Cl (4.08 Å) bonds per nm², besides 14.0 Hg–Cl (3.10 to 3.24 Å) contacts, for the two new faces together.", "Another cut of this face gives 0.19 J/m², as the mean of its two sides."]}, "run_times": {"this_property": ["The learned potential PET-OMat, first guess at the structure, which DFT may not use (17 atoms): 12 s on 4 vCPUs (AMD EPYC).", "The learned potential PET-OMat, screening and relaxations of candidate slabs, 3 runs (at most 128 atoms): from 2.6 min (1 face) to 12 min (17 faces) on 16 vCPUs (AMD EPYC), summing to 18 min.", "r²SCAN+rVV10 relaxation in a fixed cell (34 atoms, 6 k-points, cell with vacuum, 8 steps): 55 s on 4 vCPUs (AMD EPYC 9R45).", "r²SCAN+rVV10 relaxation in a fixed cell, 7 runs (cell with vacuum): from 35 s (51 atoms, 6 k-points, 5 steps) to 95 s (102 atoms, 2 k-points, 5 steps) on 16 vCPUs (AMD EPYC), summing to 6.2 min.", "r²SCAN+rVV10 single point, 15 runs: from 11 s (34 atoms, 4 k-points, cell with vacuum) to 1.8 min (102 atoms, 6 k-points, cell with vacuum) on 16 vCPUs (AMD EPYC), summing to 7.9 min.", "r²SCAN+rVV10 single point, 2 runs (17 atoms): 14 s (32 k-points) and 19 s (36 k-points) on 4 vCPUs (AMD EPYC).", "r²SCAN+rVV10 single point with band energies, 4 runs (cell with vacuum): from 46 s (51 atoms, 8 k-points, bands at 17 k-points) to 4.1 min (102 atoms, 6 k-points, bands at 14 k-points) on 16 vCPUs (AMD EPYC), summing to 7.5 min.", "r²SCAN+rVV10 single point with band energies, 2 runs (17 atoms, bands at 1 k-point): 13 s (12 k-points) and 13 s (18 k-points) on 4 vCPUs (AMD EPYC).", "HSE06 single point with band energies (17 atoms, 12 k-points, bands at 2 k-points): 33 s on 16 vCPUs (AMD EPYC).", "HSE06 single point, 4 runs (cell with vacuum): from 50 s (34 atoms, 4 k-points) to 2.7 min (68 atoms, 2 k-points) on 16 vCPUs (AMD EPYC), summing to 5.5 min.", "Together these used 12 vCPU-hours.", "These runs were for 4 cuts of its faces together."]}}